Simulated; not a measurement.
{"series": "Co adatoms on Ta(110), with a solute in a quarter of its top layer", "what_changes": "the solute", "about": "These values are gathered from the members' own records, and the series may have further members that aren't given here. A pair of members is compared in the methods that have both. The methods disagree on it if two put it in opposite orders, each by more than any stated margin, and it's otherwise too close to tell if one is within that margin. Signs are counted likewise. A percentage is null where the mean size is within the margin. Agreement between methods doesn't show that they're right.", "quantities": [{"quantity": "barrier for hopping, in the easiest direction, in eV", "methods_and_checks": [{"for": ["none"], "about": "Plane-wave PAW in the DFT code. Sites and paths were searched on a learned potential that was corrected to each member's first method, and were converged in every semilocal one, while any hybrid's values are single points. A barrier for hopping is the highest saddle on the lowest route that was found from the adatom's lowest site to a copy of it, less that site's energy. On flat faces, mostly of metals, r²SCAN+rVV10's barriers have a median error of 26% against 87 measurements, which misses our mark of 20%."}, {"for": ["Mg", "Al", "Si", "Ti", "Cr", "Mn", "Co", "Cu", "Zn", "Ga", "Zr", "Mo", "Ru", "Pd", "Ag", "In", "Sn", "Sb", "W", "Ir", "Pt", "Au", "Pb"], "about": "Plane-wave PAW in the DFT code. Sites and paths were searched on a learned potential that was corrected to each member's first method, and were converged in every semilocal one, while any hybrid's values are single points. A barrier for hopping is the highest saddle on the lowest route that was found from the adatom's lowest site to a copy of it, less that site's energy. On flat faces, mostly of metals, r²SCAN+rVV10's barriers have a median error of 26% against 87 measurements, which misses our mark of 20%. No strained, capped, alloyed or partly covered metal was among them."}], "members": [{"member": "none", "note": "Its own record lists a doubt.", "r²SCAN+rVV10": 0.473, "PBEsol": 0.569, "RPBE": 0.515}, {"member": "Mg", "note": "Its own record lists a doubt.", "r²SCAN+rVV10": 1.166, "PBEsol": 1.637, "RPBE": 1.42}, {"member": "Al", "r²SCAN+rVV10": 0.865, "PBEsol": 0.929, "RPBE": 0.852}, {"member": "Si", "note": "Its own record lists a doubt, and the adatom is only metastable on the surface.", "r²SCAN+rVV10": 1.246, "PBEsol": 1.272, "RPBE": 1.115}, {"member": "Ti", "note": "Its own record lists a doubt.", "PBEsol": 0.606, "r²SCAN+rVV10": 0.483, "RPBE": 0.533}, {"member": "Cr", "note": "Its own record lists a doubt.", "PBEsol": 0.99, "r²SCAN+rVV10": 0.728, "RPBE": 0.817}, {"member": "Mn", "note": "Its own record lists a doubt. In PBEsol its slab has a lower, reconstructed top layer, from which any adsorption energy counts.", "PBEsol": 1.095, "r²SCAN+rVV10": 0.841, "RPBE": 0.732}, {"member": "Co", "note": "Its own record lists a doubt.", "PBEsol": 1.399, "r²SCAN+rVV10": 0.975, "RPBE": 1.019}, {"member": "Cu", "note": "Its own record lists a doubt, and the adatom is only metastable on the surface.", "r²SCAN+rVV10": 0.821, "PBEsol": 0.861, "RPBE": 0.75}, {"member": "Zn", "note": "Its own record lists a doubt.", "r²SCAN+rVV10": 0.841, "PBEsol": 0.953, "RPBE": 0.884}, {"member": "Ga", "r²SCAN+rVV10": 0.996, "PBEsol": 1.013, "RPBE": 0.933}, {"member": "Zr", "note": "Its own record lists a doubt.", "r²SCAN+rVV10": 1.014, "PBEsol": 1.086, "RPBE": 1.009}, {"member": "Mo", "note": "Its own record lists a doubt.", "r²SCAN+rVV10": 0.631, "PBEsol": 0.737, "RPBE": 0.633}, {"member": "Ru", "note": "Its own record lists a doubt.", "r²SCAN+rVV10": 0.769, "PBEsol": 0.726, "RPBE": 0.616}, {"member": "Pd", "note": "Its own record lists a doubt.", "r²SCAN+rVV10": 0.7, "PBEsol": 0.805, "RPBE": 0.755}, {"member": "Ag", "note": "Its own record lists a doubt.", "r²SCAN+rVV10": 0.761, "PBEsol": 1.18, "RPBE": 1.127}, {"member": "In", "note": "Its own record lists a doubt.", "r²SCAN+rVV10": 1.01, "PBEsol": 1.445, "RPBE": 1.271}, {"member": "Sn", "note": "Its own record lists a doubt.", "r²SCAN+rVV10": 0.972, "PBEsol": 1.329, "RPBE": 1.21}, {"member": "Sb", "note": "Its own record lists a doubt, and the adatom is only metastable on the surface. A rearranged structure has an adsorption energy of -5.36 eV in r²SCAN+rVV10. In r²SCAN+rVV10 and RPBE its slab has a lower, reconstructed top layer, from which any adsorption energy counts.", "r²SCAN+rVV10": 0.79, "PBEsol": 0.927, "RPBE": 0.817}, {"member": "W", "note": "Its own record lists a doubt.", "r²SCAN+rVV10": 0.776, "PBEsol": 0.871, "RPBE": 0.773}, {"member": "Ir", "note": "Its own record lists a doubt.", "r²SCAN+rVV10": 0.853, "PBEsol": 0.792, "RPBE": 0.683}, {"member": "Pt", "note": "Its own record lists a doubt.", "r²SCAN+rVV10": 0.835, "PBEsol": 0.793, "RPBE": 0.7}, {"member": "Au", "r²SCAN+rVV10": 0.846, "PBEsol": 0.991, "RPBE": 0.886}, {"member": "Pb", "note": "Its own record lists a doubt, and the adatom is only metastable on the surface. A rearranged structure has an adsorption energy of -5.20 eV in r²SCAN+rVV10.", "r²SCAN+rVV10": 1.095, "PBEsol": 1.488, "RPBE": 1.368}], "agreement": {"margin": 0.02, "all methods": {"on_each_member's_sign": {"agree": 24, "disagree": 0}, "on_each_pair's_order": {"agree": 200, "disagree": 48, "too_close_to_tell": 28}}, "PBEsol against r²SCAN+rVV10": {"on_each_member's_sign": {"agree": 24, "disagree": 0}, "on_each_pair's_order": {"agree": 208, "disagree": 37, "too_close_to_tell": 31}, "mean_difference": 0.167, "mean_absolute_difference_as_percent_of_the_mean_size": 21.0, "mean_absolute_difference_in_changes_between_members_as_percent_of_their_mean_size": 89.2}, "RPBE against r²SCAN+rVV10": {"on_each_member's_sign": {"agree": 24, "disagree": 0}, "on_each_pair's_order": {"agree": 208, "disagree": 38, "too_close_to_tell": 30}, "mean_difference": 0.0388, "mean_absolute_difference_as_percent_of_the_mean_size": 12.9, "mean_absolute_difference_in_changes_between_members_as_percent_of_their_mean_size": 77.5}}}, {"quantity": "adsorption energy, in eV", "methods_and_checks": ["Plane-wave PAW in the DFT code. Sites and paths were searched on a learned potential that was corrected to each member's first method, and were converged in every semilocal one, while any hybrid's values are single points. An adsorption energy is from the clean slab and the free atom, and is negative where the atom binds. Against 26 measured adsorption energies of metal atoms, nearly all on metals, r²SCAN+rVV10's median error is 26% (0.53 eV; always guessing the measured median gives 15%), and it binds too strongly in 21. That misses our mark of 10%."], "members": [{"member": "none", "note": "Its own record lists a doubt.", "r²SCAN+rVV10": -4.68, "PBEsol": -5.614, "RPBE": -4.39}, {"member": "Mg", "note": "Its own record lists a doubt.", "r²SCAN+rVV10": -4.595, "PBEsol": -5.681, "RPBE": -4.441}, {"member": "Al", "r²SCAN+rVV10": -4.57, "PBEsol": -5.458, "RPBE": -4.284}, {"member": "Si", "note": "Its own record lists a doubt, and the adatom is only metastable on the surface.", "r²SCAN+rVV10": -4.889, "PBEsol": -5.826, "RPBE": -4.537}, {"member": "Ti", "note": "Its own record lists a doubt.", "PBEsol": -5.651, "r²SCAN+rVV10": -4.632, "RPBE": -4.422}, {"member": "Cr", "note": "Its own record lists a doubt.", "PBEsol": -5.708, "r²SCAN+rVV10": -4.567, "RPBE": -4.431}, {"member": "Mn", "note": "Its own record lists a doubt. In PBEsol its slab has a lower, reconstructed top layer, from which any adsorption energy counts.", "PBEsol": -5.76, "r²SCAN+rVV10": -4.725, "RPBE": -4.345}, {"member": "Co", "note": "Its own record lists a doubt.", "PBEsol": -5.833, "r²SCAN+rVV10": -4.683, "RPBE": -4.356}, {"member": "Ni", "note": "Its own record lists a doubt, and the adatom is only metastable on the surface. A rearranged structure has an adsorption energy of -5.68 eV in PBEsol.", "PBEsol": -5.42, "r²SCAN+rVV10": -4.59, "RPBE": -4.096}, {"member": "Cu", "note": "Its own record lists a doubt, and the adatom is only metastable on the surface.", "r²SCAN+rVV10": -4.46, "PBEsol": -5.297, "RPBE": -4.088}, {"member": "Zn", "note": "Its own record lists a doubt.", "r²SCAN+rVV10": -4.521, "PBEsol": -5.389, "RPBE": -4.169}, {"member": "Ga", "r²SCAN+rVV10": -4.581, "PBEsol": -5.46, "RPBE": -4.226}, {"member": "Ge", "note": "Its own record lists a doubt, and the adatom is only metastable on the surface. In r²SCAN+rVV10 its slab has a lower, reconstructed top layer, from which any adsorption energy counts.", "r²SCAN+rVV10": -4.608, "PBEsol": -5.532, "RPBE": -4.268}, {"member": "Zr", "note": "Its own record lists a doubt.", "r²SCAN+rVV10": -4.789, "PBEsol": -5.712, "RPBE": -4.507}, {"member": "Mo", "note": "Its own record lists a doubt.", "r²SCAN+rVV10": -4.57, "PBEsol": -5.505, "RPBE": -4.262}, {"member": "Ru", "note": "Its own record lists a doubt.", "r²SCAN+rVV10": -4.461, "PBEsol": -5.22, "RPBE": -4.001}, {"member": "Pd", "note": "Its own record lists a doubt.", "r²SCAN+rVV10": -4.355, "PBEsol": -5.12, "RPBE": -3.931}, {"member": "Ag", "note": "Its own record lists a doubt.", "r²SCAN+rVV10": -4.233, "PBEsol": -5.273, "RPBE": -4.098}, {"member": "In", "note": "Its own record lists a doubt.", "r²SCAN+rVV10": -4.258, "PBEsol": -5.323, "RPBE": -4.073}, {"member": "Sn", "note": "Its own record lists a doubt.", "r²SCAN+rVV10": -4.077, "PBEsol": -5.171, "RPBE": -3.918}, {"member": "Sb", "note": "Its own record lists a doubt, and the adatom is only metastable on the surface. A rearranged structure has an adsorption energy of -5.36 eV in r²SCAN+rVV10. In r²SCAN+rVV10 and RPBE its slab has a lower, reconstructed top layer, from which any adsorption energy counts.", "r²SCAN+rVV10": -4.084, "PBEsol": -5.159, "RPBE": -3.898}, {"member": "W", "note": "Its own record lists a doubt.", "r²SCAN+rVV10": -4.74, "PBEsol": -5.662, "RPBE": -4.421}, {"member": "Ir", "note": "Its own record lists a doubt.", "r²SCAN+rVV10": -4.476, "PBEsol": -5.218, "RPBE": -4.004}, {"member": "Pt", "note": "Its own record lists a doubt.", "r²SCAN+rVV10": -4.468, "PBEsol": -5.214, "RPBE": -3.99}, {"member": "Au", "r²SCAN+rVV10": -4.393, "PBEsol": -5.174, "RPBE": -3.944}, {"member": "Pb", "note": "Its own record lists a doubt, and the adatom is only metastable on the surface. A rearranged structure has an adsorption energy of -5.20 eV in r²SCAN+rVV10.", "r²SCAN+rVV10": -4.005, "PBEsol": -5.126, "RPBE": -3.879}, {"member": "Bi", "note": "Its own record lists a doubt, and the adatom is only metastable on the surface. A rearranged structure has an adsorption energy of -5.61 eV in r²SCAN+rVV10. In r²SCAN+rVV10, PBEsol and RPBE its slab has a lower, reconstructed top layer, from which any adsorption energy counts.", "r²SCAN+rVV10": -3.943, "PBEsol": -5.081, "RPBE": -3.781}], "agreement": {"margin": 0.02, "all methods": {"on_each_member's_sign": {"agree": 27, "disagree": 0}, "on_each_pair's_order": {"agree": 280, "disagree": 38, "too_close_to_tell": 33}}, "PBEsol against r²SCAN+rVV10": {"on_each_member's_sign": {"agree": 27, "disagree": 0}, "on_each_pair's_order": {"agree": 296, "disagree": 26, "too_close_to_tell": 29}, "mean_difference": -0.949, "mean_absolute_difference_as_percent_of_the_mean_size": 21.2, "mean_absolute_difference_in_changes_between_members_as_percent_of_their_mean_size": 56.9}, "RPBE against r²SCAN+rVV10": {"on_each_member's_sign": {"agree": 27, "disagree": 0}, "on_each_pair's_order": {"agree": 289, "disagree": 24, "too_close_to_tell": 38}, "mean_difference": 0.303, "mean_absolute_difference_as_percent_of_the_mean_size": 6.8, "mean_absolute_difference_in_changes_between_members_as_percent_of_their_mean_size": 50.5}}}, {"quantity": "barrier for exchange with a surface atom, in eV", "methods_and_checks": ["Plane-wave PAW in the DFT code. Sites and paths were searched on a learned potential that was corrected to each member's first method, and were converged in every semilocal one, while any hybrid's values are single points. In an exchange the adatom takes a surface atom's place, and that atom becomes the adatom. On flat faces, mostly of metals, r²SCAN+rVV10's barriers have a median error of 26% against 87 measurements, which misses our mark of 20%. No strained, capped, alloyed or partly covered metal was among them."], "members": [{"member": "Mg", "note": "Its own record lists a doubt.", "r²SCAN+rVV10": 1.089, "PBEsol": 0.981, "RPBE": 1.097}, {"member": "Al", "r²SCAN+rVV10": 1.174, "PBEsol": 0.855, "RPBE": 0.959}, {"member": "Si", "note": "Its own record lists a doubt, and the adatom is only metastable on the surface.", "r²SCAN+rVV10": 0.782, "PBEsol": 0.501, "RPBE": 0.503}, {"member": "Ti", "note": "Its own record lists a doubt.", "PBEsol": 1.069, "r²SCAN+rVV10": 1.433, "RPBE": 1.292}, {"member": "Cr", "note": "Its own record lists a doubt.", "r²SCAN+rVV10": 1.054}, {"member": "Mn", "note": "Its own record lists a doubt. In PBEsol its slab has a lower, reconstructed top layer, from which any adsorption energy counts.", "r²SCAN+rVV10": 0.977}, {"member": "Co", "note": "Its own record lists a doubt.", "PBEsol": 0.033, "RPBE": 0.024}, {"member": "Cu", "note": "Its own record lists a doubt, and the adatom is only metastable on the surface.", "r²SCAN+rVV10": 0.637, "RPBE": 0.622}, {"member": "Zn", "note": "Its own record lists a doubt.", "r²SCAN+rVV10": 0.908, "PBEsol": 0.728}, {"member": "Ga", "r²SCAN+rVV10": 0.804, "PBEsol": 0.559, "RPBE": 0.605}, {"member": "Ru", "note": "Its own record lists a doubt.", "r²SCAN+rVV10": 0.99, "PBEsol": 0.565, "RPBE": 0.663}, {"member": "Pd", "note": "Its own record lists a doubt.", "r²SCAN+rVV10": 0.98, "PBEsol": 0.671, "RPBE": 0.83}, {"member": "Ag", "note": "Its own record lists a doubt.", "r²SCAN+rVV10": 0.626, "PBEsol": 0.81, "RPBE": 0.623}, {"member": "In", "note": "Its own record lists a doubt.", "r²SCAN+rVV10": 0.907, "PBEsol": 0.775, "RPBE": 0.752}, {"member": "Sn", "note": "Its own record lists a doubt.", "r²SCAN+rVV10": 0.774, "PBEsol": 0.603, "RPBE": 0.596}, {"member": "Sb", "note": "Its own record lists a doubt, and the adatom is only metastable on the surface. A rearranged structure has an adsorption energy of -5.36 eV in r²SCAN+rVV10. In r²SCAN+rVV10 and RPBE its slab has a lower, reconstructed top layer, from which any adsorption energy counts.", "r²SCAN+rVV10": 0.375, "PBEsol": 0.247, "RPBE": 0.204}, {"member": "Ir", "note": "Its own record lists a doubt.", "r²SCAN+rVV10": 1.0, "PBEsol": 0.638, "RPBE": 0.625}, {"member": "Pt", "note": "Its own record lists a doubt.", "r²SCAN+rVV10": 0.991, "PBEsol": 0.657, "RPBE": 0.654}, {"member": "Au", "r²SCAN+rVV10": 0.933, "PBEsol": 0.829, "RPBE": 0.564}], "agreement": {"margin": 0.02, "all methods": {"on_each_member's_sign": {"agree": 17, "disagree": 0}, "on_each_pair's_order": {"agree": 89, "disagree": 32, "too_close_to_tell": 12}}, "PBEsol against r²SCAN+rVV10": {"on_each_member's_sign": {"agree": 15, "disagree": 0}, "on_each_pair's_order": {"agree": 71, "disagree": 24, "too_close_to_tell": 10}, "mean_difference": -0.219, "mean_absolute_difference_as_percent_of_the_mean_size": 26.5, "mean_absolute_difference_in_changes_between_members_as_percent_of_their_mean_size": 63.5}, "RPBE against r²SCAN+rVV10": {"on_each_member's_sign": {"agree": 15, "disagree": 0}, "on_each_pair's_order": {"agree": 78, "disagree": 13, "too_close_to_tell": 14}, "mean_difference": -0.194, "mean_absolute_difference_as_percent_of_the_mean_size": 21.7, "mean_absolute_difference_in_changes_between_members_as_percent_of_their_mean_size": 52.0}}}]}